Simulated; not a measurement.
{"formula": "PtAlTaO6", "space_group": "P4_2nm", "property": "Seebeck coefficient against doping and temperature", "of": {"carriers": "electrons"}, "method": {"name": "Boltzmann equation at a constant relaxation time, on r²SCAN's bands with spin–orbit coupling", "program": "The DFT code and BoltzTraP2 26.3.1", "known_error": "In our only tests with gaps over 1 eV in r²SCAN, on three oxides and TiCoSb, whose gaps reach 2.2 eV, it fell short of all 14 measured coefficients, typically by a third. Our checks add no k-points between the lines that a note describes, so a value can occasionally be off by several times what they show, above all where many bands cross near an edge, as in a supercell."}, "notes": ["Each mass is that of one parabolic band with as many electrons and the same conductivity or Seebeck coefficient.", "The values without an axis are for grains of all orientations side by side.", "While one sign of carrier conducts, the coefficient depends on how the relaxation time changes with energy, and not on its length. The second set of values has scattering in proportion to the density of states, which in doped crystals missed measurements by more, nearly always falling short, and sometimes had the wrong sign.", "Doping only moves the Fermi level in the static crystal's bands, which is crude at 10²¹ per cm³. Phonon drag and polarons are left out, and whether the crystal can be so doped or so heated isn't calculated.", "The remaining notes are on the crystal's structure and ground state.", "In our tests on compounds of Rh, Ir, Pd, Pt or Au with oxygen or a halogen, the gap in r²SCAN was typically 30 to 50% narrower than HSE06's, which may itself be too wide."], "structure": {"cell": {"a": 4.58, "c": 9.005}, "sites": [["Pt", "2a", 0, 0, 0], ["Al", "2a", 0, 0, 0.334], ["Ta", "2a", 0, 0, 0.6698], ["O", "4c", 0.1902, 0.1902, 0.4968], ["O", "4c", 0.1906, 0.1906, 0.1745], ["O", "4c", 0.2064, 0.2064, 0.8287]], "relaxed_in": "r²SCAN", "starting_structure": "a calculated one from the Alexandria database"}, "values": {"net_doping_per_cm3": [1e+18, 1e+19, 1e+20, 1e+21], "seebeck_coefficient_microvolt_per_K": {"300 K": [-432, -240, -88, -76], "600 K": [-549, -354, -187, -123], "900 K": [-652, -456, -276, -153]}, "seebeck_coefficient_with_scattering_by_density_of_states_microvolt_per_K": {"300 K": [-381, -190, -44, 17], "600 K": [-468, -272, -93, -10], "900 K": [-534, -337, -151, -46]}, "seebeck_coefficient_by_axis_microvolt_per_K": {"a": {"300 K": [-431, -239, -87, -86], "600 K": [-550, -356, -192, -135], "900 K": [-662, -466, -287, -164]}, "c": {"300 K": [-436, -244, -92, -32], "600 K": [-542, -346, -171, -58], "900 K": [-614, -417, -231, -86]}}, "conductivity_over_relaxation_time_1e18_per_ohm_m_s": {"300 K": [0.044, 0.44, 3.9, 26], "600 K": [0.038, 0.38, 3.5, 25], "900 K": [0.032, 0.32, 3.0, 24]}, "conductivity_over_relaxation_time_by_axis_1e18_per_ohm_m_s": {"a": {"300 K": [0.052, 0.51, 4.5, 32], "600 K": [0.045, 0.44, 4.1, 32], "900 K": [0.039, 0.38, 3.7, 32]}, "c": {"300 K": [0.028, 0.28, 2.6, 14], "600 K": [0.025, 0.25, 2.3, 12], "900 K": [0.019, 0.19, 1.7, 9.8]}}, "undoped_seebeck_coefficient_microvolt_per_K": {"900 K": -680}, "undoped_seebeck_coefficient_with_scattering_by_density_of_states_microvolt_per_K": {"900 K": -830}, "undoped_seebeck_coefficient_by_axis_microvolt_per_K": {"a": {"900 K": -655}, "c": {"900 K": -795}}, "undoped_conductivity_over_relaxation_time_1e18_per_ohm_m_s": {"900 K": 0.001}, "undoped_conductivity_over_relaxation_time_by_axis_1e18_per_ohm_m_s": {"a": {"900 K": 0.0012}, "c": {"900 K": 0.00054}}, "undoped_carriers_of_each_sign_per_cm3": {"900 K": 2.7e+16}, "fermi_level_above_the_conduction_band_bottom_eV": {"300 K": [-0.06, 0.0, 0.11, 0.32], "600 K": [-0.19, -0.07, 0.08, 0.29], "900 K": [-0.36, -0.18, 0.01, 0.26]}, "conductivity_mass_in_electron_masses": {"300 K": [0.64, 0.65, 0.73, 1.1], "600 K": [0.74, 0.74, 0.81, 1.1], "900 K": [0.88, 0.89, 0.94, 1.2]}, "seebeck_mass_in_electron_masses": {"300 K": [0.62, 0.63, 0.67, 2.6], "600 K": [0.77, 0.78, 0.92, 2.3], "900 K": [1.1, 1.2, 1.3, 2.1]}, "highest_power_factor_over_relaxation_time_1e10_W_per_m_K2_s": {"300 K": 15, "600 K": 38, "900 K": 57}, "doping_at_that_power_factor_per_cm3": {"300 K": 1e+21, "600 K": 1e+21, "900 K": 1e+21}, "seebeck_coefficient_at_that_power_factor_microvolt_per_K": {"300 K": -76, "600 K": -123, "900 K": -153}, "with_a_coefficient_of_at_least_100_microvolt_per_K": {"highest_power_factor_over_relaxation_time_1e10_W_per_m_K2_s": {"300 K": 3.2}, "doping_at_that_power_factor_per_cm3": {"300 K": 4e+19}, "seebeck_coefficient_at_that_power_factor_microvolt_per_K": {"300 K": -134}}, "gap_of_these_bands_eV": 1.54}, "ground_state": {"method": "r²SCAN", "program": "dft", "energy_above_hull_meV_per_atom": 28, "magnetic_order": "none"}, "notes_on_the_results": {"notes": ["The bands have a gap of 1.54 eV, against a gap of 1.48 eV without spin–orbit coupling.", "Within 0.3 eV of their bottom, the conduction bands have minima at Γ (one valley) and at A (one valley, 0.22 eV higher). Valleys with a barrier of under 15 meV between them count as one. Where two bands cross, the interpolation can make the crossing look like a valley.", "The sums count the calculated bands' states within 1.2 eV of the band edges, with BoltzTraP2's limit on the Fermi function's argument (fd._FD_XMAX) set to 60. For the second set, our script finds the mean squared velocity at each energy in bins of 0.005 meV, on up to eight randomly shifted k-meshes.", "BoltzTraP2 interpolated the bands from 329 k-points that symmetry leaves distinct, and misses further points near the edges by about 3 meV. The crystal's lattice planes lie up to 9.0 Å apart, so each k-point near a band edge was put on a line of 12 across the zone, at right angles to those planes. As a check, the sums were repeated with lines of half as many, and with a Fourier series that is smoother from one line to the next, each time with other random shifts. That changes the given tables of Seebeck coefficients and conductivities by 3% or less, with a coefficient's size taken as at least 86 μV/K and at most 500.", "The undoped values hang on the gap, and the coefficient above all on the assumption that electrons and holes have the same relaxation time. At 900 K they hold only for a perfect crystal, since a real one's defects can outnumber so few carriers. At 300 and 600 K so few carriers cross the gap that they aren't given.", "The highest power factor is sought among the dopings of 10¹⁷ to 10²¹ per cm³ that give the coefficient the carriers' own sign, and leave the Fermi level within 0.5 eV of the gap. At 300, 600 and 900 K it is still rising at one of those limits. At 300 K its coefficient is under 100 μV/K in size, so the carriers' own conduction of heat would leave a poor thermoelectric."]}, "run_times": {"this_property": ["r²SCAN+SOC single point with band energies, 3 runs (18 atoms, 75 k-points): from 17 s (bands at 30 k-points) to 63 s (bands at 114 k-points) on 16 vCPUs, summing to 98 s.", "r²SCAN+SOC single point with band energies (18 atoms, 75 k-points, bands at 196 k-points): 4.0 min on 16 vCPUs (Intel Xeon).", "BoltzTraP2, band interpolation and Boltzmann transport, 3 runs (18 atoms, 20 bands): from 18 s (329 irreducible k-points) to 24 s (212 irreducible k-points) on 4 vCPUs (AMD EPYC), summing to 64 s.", "BoltzTraP2, band interpolation and search for valleys (18 atoms, 20 bands, 139 irreducible k-points): 3 s on 4 vCPUs (AMD EPYC).", "Together these used 95 vCPU-minutes."]}}